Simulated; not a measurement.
{"formula": "Ag2HgGeS4", "space_group": "Pc", "property": "point defect", "of": {"defect": "Ag vacancy", "site": ["Ag", "2a", 0.2283, 0.317, 0.7537]}, "method": {"name": "DD-RSH-CAM supercell at one k-point, with the atoms held where r²SCAN left them after a search in PBEsol, and corrected for its size", "program": "VASP 6.6.1, with our DFT code for the band gap and the permittivities, and pydefect 0.10.1 for the correction", "known_error": "This sort of defect wasn't checked systematically, but donors' levels deeper than 0.1 eV were 0.4 eV from measured ones on average, and anion vacancies' 0.2 eV."}, "notes": ["Charges from +1 to −1 were calculated, in a supercell of 48 atoms whose images lie 9.6 Å apart. There, at one mean-value k-point, away from Γ, VASP relaxed nine defect structures with PBEsol, and then, with r²SCAN, the best at each charge that the defect held. A relaxation stops, often at its first step in the second functional, once it is predicted to gain under 4 meV more in the first or 8 meV in the second, and that gain is counted. One that runs out of steps may have up to 50 meV left. The size correction (after Kumagai and Oba) uses a static permittivity of 12.0 to 13.4 by axis. Of two sites it is on the one that is lowest at a charge of −1, by 0.01 eV in PBEsol. Its other charges were started only there, and on another site its levels may differ.", "Only the nearest neighbours are listed, so longer bonds may be left out.", "The remaining notes are on the crystal's structure and ground state.", "r²SCAN puts Cu's and Ag's filled d levels too high, so such a compound's gap is typically 0.6 to 1.1 eV too narrow, and can close."], "structure": {"cell": {"a": 6.661, "b": 6.928, "c": 10.405, "beta": 129.46}, "sites": [["Ag", "2a", 0, 0.1512, 0], ["Ag", "2a", 0.2283, 0.317, 0.7537], ["Hg", "2a", 0.7211, 0.3116, 0.2383], ["Ge", "2a", 0.491, 0.1822, 0.4975], ["S", "2a", 0.1596, 0.1835, 0.5001], ["S", "2a", 0.3676, 0.3322, 0.267], ["S", "2a", 0.6081, 0.1179, 0.9922], ["S", "2a", 0.8278, 0.3295, 0.7285]], "relaxed_in": "r²SCAN", "starting_structure": "a calculated one from the Materials Project"}, "values": {"host_band_gap_eV": 1.94, "stable_charges": [1, -1], "transition_levels": [{"charges": "+1/-1", "above_valence_band_eV": 0.39, "below_conduction_band_eV": 1.55}]}, "ground_state": {"method": "r²SCAN", "program": "our DFT code", "energy_above_hull_meV_per_atom": 0, "magnetic_order": "none"}, "notes_on_the_results": {"notes": ["VASP then ran DD-RSH-CAM on two of the defect's structures and on the perfect cell, with the atoms held. Those are the states that were stable in r²SCAN or might become so, and the hybrid hasn't tested any other charge. The valence-band top is the perfect cell's highest level, moved by r²SCAN's step from its k-point to the true top, and the gap of 1.9 eV is DD-RSH-CAM's by our DFT code. These values leave out spin–orbit coupling, which narrows the ground state's gap by 0.02 eV. DD-RSH-CAM's share of exact exchange falls from 100% at short range to 14% at long range, which is the inverse of the crystal's electronic permittivity, and is half way between at 0.4 Å.", "As the Fermi level rises through the gap, the defect's charge goes from +1 to −1. (+1/−1) lies 0.39 eV above the valence-band top and 1.55 eV below the conduction-band bottom. It takes more than one electron at once (negative U), and there the charge 0 lies 0.34 eV higher by a hydrogen-like estimate.", "Counting from the valence-band top, the study from r²SCAN's energies, in HSE06's gap of 1.5 eV, has (+1/−1) at 0.12 eV. That puts (+1/−1) 1.42 eV below HSE06's conduction-band bottom.", "At a charge of −1, its 4 nearest S (at first 2.51 to 2.57 Å away) move about 0.2 Å inwards. At a charge of +1, one S atom nearby moves 1.1 Å, and then has 1 S at 2.07 Å and 1 Ge at 2.42 Å, while one other S atom moves 0.9 Å."]}, "run_times": {"this_property": ["Our DFT code, r²SCAN DFPT permittivity and Born charges with their ground state (16 atoms, 72 k-points, 294-point k-mesh for the density and further k-points of its own for the field's response): 6.9 min on 16 vCPUs (AMD EPYC).", "Our DFT code, RPA@r²SCAN dielectric matrix at one q-point with its ground state (16 atoms, 2 k-points, 1,547 empty bands, 150 eV screening cutoff): 43 s on 16 vCPUs (AMD EPYC).", "Our DFT code, DD-RSH-CAM single point (16 atoms, 54 k-points): 3.6 min on 32 vCPUs (AMD EPYC).", "Our DFT code, DD-RSH-CAM's screened stand-in single point with band energies (16 atoms, 54 k-points, bands at 1 k-point): 3.7 min on 32 vCPUs (AMD EPYC).", "Our DFT code, HSE06 single point with band energies (16 atoms, 54 k-points, bands at 1 k-point): 2.2 min on 32 vCPUs (AMD EPYC).", "Our DFT code, r²SCAN single point with band energies (16 atoms, 54 k-points, bands at 4 k-points): 20 s on 4 vCPUs (AMD EPYC 9R45).", "Our DFT code, r²SCAN DFPT Γ-point phonons, permittivity and Born charges with their ground state (16 atoms, 72 k-points, 294-point k-mesh for the density and further k-points of its own for the field's response): 9.4 min on 16 vCPUs (Intel Xeon).", "pydefect, finite-size charge corrections, 10 runs: 2 s each on 4 vCPUs (AMD EPYC), summing to 20 s.", "Its runs, timed or not, include those on the perfect crystal, and the semilocal search for the defect's structures."]}}